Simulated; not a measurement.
{"formula": "KCr3Se3", "space_group": "P6_3/m", "property": "relaxed structure and formation energy", "method": {"name": "r²SCAN", "program": "dft", "known_error": "On compounds other than oxides and halides in our tests, it missed measured formation enthalpies by 0.06 eV per atom and volumes by 1.6% on average. Its competing phases and elements may have used any of our builds. Put on one zero, their energies agreed within 0.13 meV per atom in nine of ten, but about one magnetic run in fifty ended in another state."}, "notes": ["A learned potential took the relaxation's first steps, and DFT finished it. No distortion of lower symmetry was looked for, except any that an order of spins or orbitals brings, so the crystal may be unstable against one.", "The hull is built from a list of measured and predicted phases of these elements, in the same method. Most of those were relaxed by a learned potential and then loosely by DFT, which in a few left the potential's cell as it was.", "In our tests the cohesive energies of 22 transition metals missed by 0.4 eV per atom on average, and a compound carries its elements' errors in proportion.", "The formation energy is relative to bcc K, antiferromagnetic bcc Cr and trigonal Se.", "Our list of phases has no other structure of this formula, so none was compared.", "r²SCAN can choose the wrong magnetic order, or give one to a crystal that really has none.", "r²SCAN puts the magnetic metals Cr, Fe and Co too low in energy beside many of their compounds, so this crystal's energy above the hull may be too high."], "caution": "Some of these results are doubtful; see the notes after them.", "structure": {"cell": {"a": 9.083, "c": 4.52}, "sites": [["K", "2c", "1/3", "2/3", 0.25], ["Cr", "6h", 0.0365, 0.2063, 0.25], ["Se", "6h", 0.3487, 0.2866, 0.25]], "relaxed_in": "r²SCAN", "before_relaxation": {"source": "a guess, made by putting other elements into another crystal's structure, and relaxing or resizing it with learned potentials", "space_group": "P6_3/m", "cell": {"a": 9.085, "c": 4.13}, "sites": [["K", "2c", "1/3", "2/3", 0.25], ["Cr", "6h", 0.0262, 0.1649, 0.25], ["Se", "6h", 0.3402, 0.2852, 0.25]]}}, "values": {"formation_energy_eV_per_atom": -0.848, "energy_above_hull_meV_per_atom": 8, "cohesive_energy_eV_per_atom": 3.55, "band_gap_eV": 0.88, "gap_is_direct": true, "least_direct_gap_eV": 0.88, "density_g_per_cm3": 4.44, "volume_Å3_per_atom": 23.07, "magnetic_order": "antiferromagnetic", "kind_of_order_is_decided_in_this_method": true, "net_moment_μB_per_formula_unit": 0.0, "dimensions_of_bonding": 3, "is_polar": false, "nearest_neighbours_Å": {"Cr–Se": 2.55, "K–Se": 3.52}, "neighbours": {"K": "9 Se at 3.52 Å", "Cr": "4 Se (2 at 2.55 and 2 at 2.56 Å) and 6 Cr (4 at 2.85 and 2 at 3.00 Å)", "Se": "4 Cr (2 at 2.55 and 2 at 2.56 Å) and 3 K at 3.52 Å"}, "shortest_distances_of_other_pairs_Å": {"K–Cr": 3.67}, "lowest_mixture_of_other_formulas": [{"formula": "KCr3Se5", "space_group": "C2/m", "share_of_atoms": 0.429, "formation_energy_eV_per_atom": -0.996, "structure_is_by_analogy": true}, {"formula": "KCrSe2", "space_group": "R-3m", "share_of_atoms": 0.381, "formation_energy_eV_per_atom": -1.127, "structure_is_by_analogy": true}, {"formula": "Cr", "share_of_atoms": 0.191}], "energy_above_that_mixture_meV_per_atom": 8}, "notes_on_the_results": {"notes": ["Through its 4 Se, Cr shares edges with 4 Cr, and corners with 4 Cr (Cr–Se–Cr 72 to 124°). That count leaves out K.", "The band gap is direct, at M.", "Without a U, the gap in r²SCAN of a compound with moments on an open d shell can be several times too narrow."]}, "run_times": {"relaxation_and_ground_state": ["The learned potential PET-OMat, first guess at the structure, which DFT may not use (14 atoms): 11 s on 4 vCPUs (AMD EPYC).", "r²SCAN single point, 14 runs (14 atoms): from 7 s (144 k-points, light settings) to 95 s (128 k-points, spin-polarised, light settings) on 4 vCPUs, summing to 6.6 min.", "r²SCAN single point, 28 runs: from 7 s (14 atoms, 144 k-points, light settings) to 35 s (28 atoms, 64 k-points, spin-polarised, light settings) on 16 vCPUs, summing to 9.7 min.", "r²SCAN relaxation, 15 runs (spin-polarised): from 8 s (14 atoms, 144 k-points, 4 steps) to 2.2 min (28 atoms, 72 k-points, 13 steps) on 16 vCPUs, summing to 12 min.", "r²SCAN single point (14 atoms, 144 k-points, spin-polarised, light settings): 2.6 min on 16 vCPUs (AMD EPYC).", "r²SCAN single point with band energies, 2 runs (14 atoms, 128 k-points, spin-polarised): 17 s (bands at 13 k-points) and 36 s (bands at 56 k-points) on 16 vCPUs (Intel Xeon).", "Together these used 7.2 vCPU-hours."]}}